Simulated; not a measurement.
{"formula": "K2TbScTe4", "space_group": "P2/m", "property": "band gap", "method": {"name": "HSE06, without phonons or spin–orbit coupling, but for the values that name the coupling", "program": "our DFT code", "known_error": "In our tests on six semiconductors with 4f electrons in the core, HSE06's gap was narrower than the measured one, mostly an edge of absorption, by 0.35 eV on average and by up to 0.6."}, "notes": ["Real 4f levels can lie within the gap, and absorb light below it.", "Coordinates of k are in the reciprocal axes of the conventional cell.", "The remaining notes are on the crystal's structure and ground state.", "Tb is calculated as trivalent, with its 4f electrons held in the core, so their moment and levels are left out. Its PAW file is pslibrary's, regenerated with an added f projector that was set by agreement with VASP.", "The ground state's values with spin–orbit coupling are our DFT code's without it, plus the changes that VASP finds in r²SCAN, since our DFT code can't add it with our PAW files that hold 4f electrons in the core."], "caution": "The crystal's structure or ground state is in some doubt; see the notes after the results.", "values": {"band_gap_eV": 1.68, "gap_type": "direct", "valence_top_at": "Γ", "conduction_bottom_at": "Γ", "least_direct_gap_eV": 1.68, "band_gap_with_spin_orbit_eV": 1.39, "least_direct_gap_with_spin_orbit_eV": 1.39}, "structure": {"cell": {"a": 7.583, "b": 4.378, "c": 8.47, "beta": 107.34}, "sites": [["K", "1a", 0, 0, 0], ["K", "1e", 0.5, 0.5, 0], ["Tb", "1f", 0, 0.5, 0.5], ["Sc", "1g", 0.5, 0, 0.5], ["Te", "2m", 0.2469, 0, 0.7093], ["Te", "2n", 0.2759, 0.5, 0.2967]], "relaxed_in": "r²SCAN+rVV10", "starting_structure": "a calculated one from the Alexandria database"}, "ground_state": {"method": "r²SCAN+rVV10", "program": "our DFT code", "energy_above_hull_meV_per_atom": 9, "band_gap_eV": 1.24, "band_gap_with_spin_orbit_eV": 0.95, "magnetic_order_without_4f_moments": "none"}, "notes_on_the_results": {"notes": ["The conduction bands are as low at the zone-boundary point k = (0.5, 0.5, −0.5), to within 0.01 eV.", "The gap with spin–orbit coupling is HSE06's, less the 0.29 eV that the coupling takes from the gap in VASP's r²SCAN on this structure. That is only an estimate, and may be too wide, since VASP's band edges weren't searched for. The least direct gap with it is estimated in the same way. The coupling can't be added in our DFT code, since our PAW files with 4f electrons in the core are only scalar-relativistic.", "The remaining notes are on the crystal's structure and ground state.", "The ground state's band edges weren't searched for again with spin–orbit coupling, so its gap with that may be too wide."]}, "run_times": {"this_property": ["Our DFT code, HSE06 single point with band energies (8 atoms, 54 k-points, bands at 4 k-points): 87 s on 16 vCPUs (AMD EPYC)."]}}